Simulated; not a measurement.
{"formula": "TlAc3O3", "space_group": "C2/m", "property": "plasma frequency and Fermi velocity", "method": {"name": "r²SCAN+rVV10", "program": "The DFT code and BoltzTraP2 26.3.1", "known_error": "In our tests on 28 metals, its plasma frequencies missed the measured ones by 13% in the median and were mostly too high, most of all in the magnets Fe and FeSn, at 1.7 and 2.6 times the measured."}, "notes": ["BoltzTraP2 interpolated the bands from 1302 irreducible k-points. The sums over the Fermi surface are at 300 K, without spin–orbit coupling. The plasma frequency is Drude's, unscreened. All electrons are taken to have one mean free path λ, which isn't calculated. Correlations that make electrons heavier are left out."], "caution": "Some of these results are doubtful; see the notes after them.", "structure": {"cell": {"a": 15.298, "b": 4.162, "c": 12.982, "beta": 122.48}, "sites": [["Tl", "4i", 0.1011, 0, 0.1541], ["Ac", "4i", 0.1544, 0, 0.7003], ["Ac", "4i", 0.3753, 0, 0.6054], ["Ac", "4i", 0.3765, 0, 0.0636], ["O", "4i", 0.1756, 0, 0.517], ["O", "4i", 0.1925, 0, 0.9045], ["O", "4i", 0.4365, 0, 0.3112]], "relaxed_in": "r²SCAN+rVV10", "starting_structure": "a calculated one from the Alexandria database"}, "values": {"plasma_frequency_eV": 1.89, "rms_fermi_velocity_1e5_m_per_s": 3.64, "resistivity_times_mean_free_path_1e-16_ohm_m2": 67.6, "lowest_plasma_frequency_eV": 0.51, "highest_plasma_frequency_eV": 3.18, "resistivity_times_mean_free_path_along_best_axis_1e-16_ohm_m2": 25.7, "resistivity_times_mean_free_path_along_worst_axis_1e-16_ohm_m2": 663}, "ground_state": {"method": "r²SCAN+rVV10", "program": "dft", "energy_above_hull_meV_per_atom": 17, "magnetic_order": "none"}, "notes_on_the_results": {"notes": ["The plasma frequency is 3.18 eV along b, 0.60 at 16° from the normal to the bc plane and 0.51 at 16° from c, with a root mean square of 1.89. On their own k-mesh, these sums have 0.26 states per eV and atom at the Fermi level.", "The resistivity times λ is 25.7 × 10⁻¹⁶ Ω m² along b, 252 at 4° from a and 663 at 4° from the normal to the ab plane, with a harmonic mean of 67.6.", "Its free electrons move almost only along one direction. Such a metal often opens a gap by a Peierls distortion, which needs a larger cell or less symmetry than the relaxation allows.", "The remaining notes are on the crystal's structure and ground state.", "Spin–orbit coupling takes the ground state's density of states at the Fermi level from 0.23 to 0.15 per eV per atom."]}, "run_times": {"this_property": ["r²SCAN+rVV10 single point with band energies, 7 runs (14 atoms, 135 k-points): from 16 s (bands at 64 k-points) to 3.7 min (bands at 1,302 k-points) on 16 vCPUs, summing to 8.9 min.", "BoltzTraP2, band interpolation and Boltzmann transport, 4 runs (14 atoms, 4 bands): from 2 s (64 irreducible k-points) to 5 s (1,302 irreducible k-points) on 4 vCPUs (AMD EPYC), summing to 11 s.", "Together these used 2.4 vCPU-hours."]}}